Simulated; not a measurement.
{"formula": "MgSc2Te4", "space_group": "Fd-3m", "property": "refractive index and optical absorption", "method": {"name": "r²SCAN+rVV10 by independent particles, moved to HSE06's gap, without excitons, local fields, phonons or spin–orbit coupling", "program": "dft", "known_error": "In our tests on 54 crystals with direct gaps over 1.2 eV, it missed the refractive index measured below the gap by 3% on average, while Abbe numbers were about a quarter too high, and absorption near the edge was often only half the measured."}, "notes": ["If p, d or f levels of Te form a band edge, spin–orbit coupling mixes them, which can brighten a weak or forbidden transition, though not one that parity forbids.", "The onsets share the error of HSE06's gap. In our tests on 150 semiconductors to which it gave 1 to 4 eV, HSE06 missed the measured gap by 0.3 eV on average, and was up to about 1 eV too narrow in ionic ones.", "The remaining notes are on the crystal's structure and ground state.", "Without spin–orbit coupling, a narrow gap in r²SCAN+rVV10 of a compound of Sb, Te, Hg or Tl can be too wide as well as too narrow.", "With spin–orbit coupling a gap in r²SCAN+rVV10 is usually too narrow, so it needn't be nearer the real one than the gap without."], "caution": "Some of these results are doubtful; see the notes after them.", "structure": {"origin_choice": 2, "cell": {"a": 12.054}, "sites": [["Mg", "8a", 0.125, 0.125, 0.125], ["Sc", "16d", 0.5, 0.5, 0.5], ["Te", "32e", 0.2573, 0.2573, 0.2573]], "relaxed_in": "r²SCAN+rVV10", "starting_structure": "a calculated one, made by putting other elements into a structure from the Materials Project or the Crystallography Open Database and relaxing it with the learned potential PET-OMat"}, "values": {"refractive_index_at_long_wavelengths": 2.86, "electronic_permittivity": 8.17, "refractive_index_at_589_nm": 3.64, "abbe_number": null, "onset_of_direct_absorption_at_1_per_μm_eV": 1.69, "onset_above_band_gap_eV": 0.56, "onset_of_direct_absorption_at_10_per_μm_eV": 2.23, "direct_absorption_at_589_nm_per_μm": 3.0, "efficiency_of_an_ideal_solar_cell_0.5_μm_thick_by_direct_absorption_percent": 18.3}, "ground_state": {"method": "r²SCAN+rVV10", "program": "dft", "energy_above_hull_meV_per_atom": 8, "magnetic_order": "none"}, "notes_on_the_results": {"notes": ["Every transition is moved up by 0.39 eV, which makes the least direct gap 1.13 eV, as in HSE06. That is also its band gap.", "The transition across r²SCAN+rVV10's least direct gap, at Γ, is weak: its Kane energy 2|p|²/m is 0.06 eV, as a mean over polarisations. That is summed over the 3 transitions within about 0.03 eV of the lowest. The first transition at that point whose mean Kane energy is 1 eV or more lies 1.02 eV higher.", "Direct absorption that is under 1 per μm, but can still matter in a thick piece, begins at the least direct gap of 1.13 eV.", "Up to 8 eV, the mean ε₂, smoothed, has peaks of 9.7 at 2.7 eV, 11 at 4.4 eV, 9.3 at 5.5 eV and 6.5 at 6.8 eV.", "Light of 589 nm lies above the direct gap, so the index there is the real part of a complex one, which we haven't tested and which can change fast with the wavelength. The index rises by 0.4279 from 656 to 486 nm, for an Abbe number of 6.2, which doesn't count, since the crystal absorbs at or near those wavelengths.", "Sunlight (AM1.5G) offers 43.3 mA/cm² above the band gap of 1.13 eV, of which a film 500 nm thick on a mirror, with no reflection at its front, absorbs 24.2. With only the radiative loss of a perfect absorber with that gap, a film's efficiency would be 18.3%.", "Spin–orbit coupling, which is left out, narrows the least direct gap by 0.32 eV, and may move the onsets by as much. The absorption at 589 nm could then be much stronger. A solar cell's efficiency could be far from this one."]}, "run_times": {"this_property": ["HSE06 single point (14 atoms, 4×4×4 k-mesh): 19 s on 16 vCPUs (AMD EPYC).", "r²SCAN+rVV10 single point with independent-particle optics, 2 runs (14 atoms, 4×4×4 k-mesh): 29 s (1 k-point for the optics, 43 empty bands) and 4.2 min (97 empty bands) on 4 vCPUs (AMD EPYC).", "Together these used 24 vCPU-minutes."]}}